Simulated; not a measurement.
{"series": "CH3N(C)CH2CH2N(CH2)CH3*, on the clean faces of conductors", "what_changes": "the face", "about": "These values are gathered from the members' own records, and the series may have further members that aren't given here. A pair of members is compared in the methods that have both. The methods disagree on it if two put it in opposite orders, each by more than any stated margin, and it's otherwise too close to tell if one is within that margin. Signs are counted likewise. A percentage is null where the mean size is within the margin. Agreement between methods doesn't show that they're right.", "quantities": [{"quantity": "the energy of 6 CH4(g) + 2 NH3(g) → CH3N(C)CH2CH2N(CH2)CH3* + 9 H2(g), in eV", "methods_and_checks": ["Plane-wave PAW DFT. rev-vdW-DF2 made the structures and vibrations, from starts that learned potentials proposed, and r²SCAN+rVV10, optB88-vdW and RPBE are single points on those structures. optB88-vdW is close kin to rev-vdW-DF2, so their agreement shows little, and RPBE has no dispersion, so it binds large fragments too weakly. A star marks what is adsorbed. Each fragment is alone in its cell on a clean face, where a film that grows is crowded and rough. Energies are electronic, with no zero-point energy unless they say so. Against 9 binding energies of H, O and small molecules on Ru, Rh and Ir, derived from measurements, the mean absolute error was 0.33 eV (29% of the mean size) in rev-vdW-DF2, 0.49 (43%) in r²SCAN+rVV10, 0.33 (29%) in optB88-vdW and 0.29 (25%) in RPBE. In rev-vdW-DF2, all of them were too strong. RPBE's error is mostly that of NH₃ and two alkanes, which it binds too weakly or not at all. In rev-vdW-DF2, 7 differences between them of over 0.2 eV (0.61 on average) were 25% off, and 100% had the right sign. So rev-vdW-DF2 missed our pass mark (0.2 eV and 25%, with differences under 50% off and 85% right in sign). Trends between faces are barely tested. No measured case had a halogen, a precursor or a large ligand, or was on Mo or a compound."], "members": [{"member": "CoAl(110)", "rev-vdW-DF2": 4.82, "r²SCAN+rVV10": 5.4, "optB88-vdW": 4.89, "RPBE": 7.85}, {"member": "NiAl(110)", "rev-vdW-DF2": 6.6, "r²SCAN+rVV10": 7.28, "optB88-vdW": 6.57, "RPBE": 9.51}], "agreement": {"margin": 0.05, "all methods but RPBE": {"on_each_member's_sign": {"agree": 2, "disagree": 0}, "on_each_pair's_order": {"agree": 1, "disagree": 0}}, "all methods": {"on_each_member's_sign": {"agree": 2, "disagree": 0}, "on_each_pair's_order": {"agree": 1, "disagree": 0}}, "r²SCAN+rVV10 against rev-vdW-DF2": {"on_each_member's_sign": {"agree": 2, "disagree": 0}, "on_each_pair's_order": {"agree": 1, "disagree": 0}, "mean_difference": 0.63, "mean_absolute_difference_as_percent_of_the_mean_size": 11.0, "mean_absolute_difference_in_changes_between_members_as_percent_of_their_mean_size": 5.6}, "optB88-vdW against rev-vdW-DF2": {"on_each_member's_sign": {"agree": 2, "disagree": 0}, "on_each_pair's_order": {"agree": 1, "disagree": 0}, "mean_difference": 0.02, "mean_absolute_difference_as_percent_of_the_mean_size": 0.9, "mean_absolute_difference_in_changes_between_members_as_percent_of_their_mean_size": 5.6}, "RPBE against rev-vdW-DF2": {"on_each_member's_sign": {"agree": 2, "disagree": 0}, "on_each_pair's_order": {"agree": 1, "disagree": 0}, "mean_difference": 2.97, "mean_absolute_difference_as_percent_of_the_mean_size": 52.0, "mean_absolute_difference_in_changes_between_members_as_percent_of_their_mean_size": 6.7}}}]}